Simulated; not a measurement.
{"series": "Single impacts of Cl at 25 eV on amorphous SiO₂, along the normal, aimed at a point 0.1 Å from the highest atom of the first element in the host's formula", "what_changes": "the surface's ending or coverage, and with it the atoms at the aim", "about": "These values are gathered from the members' own records, and the series may have further members that aren't given here. A pair of members is compared in the methods that have both. The methods disagree on it if two put it in opposite orders, each by more than any stated margin, and it's otherwise too close to tell if one is within that margin. Signs are counted likewise. A percentage is null where the mean size is within the margin. Agreement between methods doesn't show that they're right.", "quantities": [{"quantity": "the projectile's greatest depth beneath the top layer of Si atoms, in Å", "methods_and_checks": ["Each value is from one trajectory of a neutral atom into a slab at rest, by Born–Oppenheimer dynamics in VASP in the functional that is named. It hasn't been checked against measurements. That layer's height is the one above which the slab at rest has about one such atom per 30 Å²."], "members": [{"member": "a rearranged form of amorphous SiO₂ with F", "note": "Its highest Si, which is bonded to 3 O and 1 F, lies 1.1 Å above that layer, and its highest atom of any kind 2.3 Å. The run in r²SCAN was stopped early, at 282 fs. Its own record lists a doubt.", "r²SCAN": -1.96}, {"member": "amorphous SiO₂ with 1.4 free OH per nm²", "note": "Its highest Si, which is bonded to 4 O, lies 0.7 Å above that layer, and its highest atom of any kind 1.8 Å. Its own record lists a doubt.", "r²SCAN": -2.02}]}, {"quantity": "the greatest kinetic energy of any of the slab's atoms, in eV", "methods_and_checks": ["Each value is from one trajectory of a neutral atom into a slab at rest, by Born–Oppenheimer dynamics in VASP in the functional that is named. It hasn't been checked against measurements."], "members": [{"member": "a rearranged form of amorphous SiO₂ with F", "note": "The run in r²SCAN was stopped early, at 282 fs. Its own record lists a doubt.", "r²SCAN": 10.36}, {"member": "amorphous SiO₂ with 1.4 free OH per nm²", "note": "Its own record lists a doubt.", "r²SCAN": 6.76}]}, {"quantity": "the potential energy at the step with the greatest force on the projectile, in eV", "methods_and_checks": ["Single points in VASP on structures from one r²SCAN trajectory for each member, counted from the slab at rest and the projectile far away. All the methods share those structures, and what an impact leaves is partly chance, so their agreement doesn't make a jump between members a trend. No such energy has been checked against a measurement."], "members": [{"member": "a rearranged form of amorphous SiO₂ with F", "note": "The run in r²SCAN was stopped early, at 282 fs. Its own record lists a doubt.", "r²SCAN": 8.5, "r²SCAN+rVV10": 8.39, "PBEsol": 7.79, "RPBE": 8.74}, {"member": "amorphous SiO₂ with 1.4 free OH per nm²", "note": "Its own record lists a doubt.", "r²SCAN": 13.21, "r²SCAN+rVV10": 13.1, "PBEsol": 12.45, "RPBE": 13.71}], "agreement": {"margin": 0.2, "all methods": {"on_each_member's_sign": {"agree": 2, "disagree": 0}, "on_each_pair's_order": {"agree": 1, "disagree": 0}}, "r²SCAN+rVV10 against r²SCAN": {"on_each_member's_sign": {"agree": 2, "disagree": 0}, "on_each_pair's_order": {"agree": 1, "disagree": 0}, "mean_difference": -0.11, "mean_absolute_difference_as_percent_of_the_mean_size": 1.0, "mean_absolute_difference_in_changes_between_members_as_percent_of_their_mean_size": 0.0}, "PBEsol against r²SCAN": {"on_each_member's_sign": {"agree": 2, "disagree": 0}, "on_each_pair's_order": {"agree": 1, "disagree": 0}, "mean_difference": -0.735, "mean_absolute_difference_as_percent_of_the_mean_size": 6.8, "mean_absolute_difference_in_changes_between_members_as_percent_of_their_mean_size": 1.1}, "RPBE against r²SCAN": {"on_each_member's_sign": {"agree": 2, "disagree": 0}, "on_each_pair's_order": {"agree": 1, "disagree": 0}, "mean_difference": 0.37, "mean_absolute_difference_as_percent_of_the_mean_size": 3.4, "mean_absolute_difference_in_changes_between_members_as_percent_of_their_mean_size": 5.5}}}]}